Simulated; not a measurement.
{"formula": "SrPdPtGa5", "space_group": "Imm2", "property": "electric field gradients and quadrupole couplings", "method": {"name": "r²SCAN", "program": "our DFT code", "known_error": "These runs use's own PAW data, which differ from the ground state's."}, "notes": ["The gradients are for atoms at rest. Vzz is the tensor's principal value of largest size. A coupling is the size of eQVzz/h, for the isotope's tabulated quadrupole moment Q (Stone, IAEA, INDC(NDS)-0833, 2021). A site's number counts its element's sites in the structure's order.", "Spin–orbit coupling is left out, which can move the gradients at and beside Pt. In our tests it moved some heavy elements' by next to nothing, and Bi's in Bi₂Se₃ by over half.", "We haven't compared a gradient at Pt with measurement, so the known error doesn't cover it."], "caution": "Some of these results are doubtful; see the notes after them.", "values": {"sites": {"Sr": {"Vzz_1e21_V_per_m2": 6.09, "asymmetry": 0.11, "isotope": "87Sr", "quadrupole_coupling_size_MHz": 44.9, "highest_NQR_line_MHz": 7.48}, "Pd": {"Vzz_1e21_V_per_m2": 1.39, "asymmetry": 0.96, "isotope": "105Pd", "quadrupole_coupling_size_MHz": 22.2, "highest_NQR_line_MHz": 5.91}, "Pt": {"Vzz_1e21_V_per_m2": 4.57, "asymmetry": 0.76, "Vzz_axis": "along a"}, "Ga1": {"Vzz_1e21_V_per_m2": -13.7, "asymmetry": 0.04, "isotope": "69Ga", "quadrupole_coupling_size_MHz": 56.6, "highest_NQR_line_MHz": 28.3}, "Ga2": {"Vzz_1e21_V_per_m2": -5.58, "asymmetry": 0.34, "isotope": "69Ga", "quadrupole_coupling_size_MHz": 23.1, "highest_NQR_line_MHz": 11.8}, "Ga3": {"Vzz_1e21_V_per_m2": -5.17, "asymmetry": 0.69, "isotope": "69Ga", "quadrupole_coupling_size_MHz": 21.4, "highest_NQR_line_MHz": 11.5}}}, "structure": {"cell": {"a": 4.124, "b": 7.238, "c": 10.099}, "sites": [["Sr", "2a", 0, 0, 0], ["Pd", "2b", 0, 0.5, 0.2374], ["Pt", "2b", 0, 0.5, 0.7616], ["Ga", "2b", 0, 0.5, 0.001], ["Ga", "4d", 0, 0.1919, 0.6451], ["Ga", "4d", 0, 0.1925, 0.3501]], "relaxed_in": "r²SCAN", "starting_structure": "a calculated one from the Open Quantum Materials Database"}, "ground_state": {"method": "r²SCAN", "program": "our DFT code", "energy_above_hull_meV_per_atom": 41, "magnetic_order": "none"}, "notes_on_the_results": {"notes": ["By Löwdin's projections in our DFT code, Pt's d orbitals hold 8.98 electrons, and dxy + dx²−y² − (dxz + dyz)/2 − dz² is −0.04, with z along the axis of Vzz. These counts move charge from anions to cations, so they compare only between sites with like neighbours, and to about 0.03 electron. A positive imbalance makes Vzz more positive, but uneven p orbitals, which aren't counted, often outweigh it.", "The gradient at Pd and Pt is what is left of large parts that cancel. In our repeats of gradients over 0.3 × 10²¹ V/m² that passed our other checks, our DFT code's and VASP's sizes differed by over a quarter at 3 of 36 sites of Pd.", "At Sr, Pd, Ga1, Ga2 and Ga3, a coarser mesh of k-points may change the gradient by up to a quarter, or by 0.04 × 10²¹ V/m² where it is small.", "Where the asymmetry is near 1, Vzz's sign and axis say little."]}, "run_times": {"this_property": ["Our DFT code, r²SCAN single point with electric field gradients (8 atoms, 2,560 k-points): 2.3 min on 4 vCPUs (Intel Xeon).", "Our DFT code, r²SCAN single point with electric field gradients on a coarser k-mesh as a check (8 atoms, 1,536 k-points): 2.3 min on 4 vCPUs (Intel Xeon).", "Our DFT code, r²SCAN single point (8 atoms, 576 k-points): 47 s on 4 vCPUs (AMD EPYC).", "Together these used 22 vCPU-minutes."]}}